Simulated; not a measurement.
{"formula": "Ti4C2BiSb", "space_group": "P-6m2", "property": "Bader charges", "method": {"name": "r²SCAN, with Bader's analysis of the density", "program": "our DFT code", "known_error": "In our tests on over 100 crystals, our DFT code's and VASP's mean charges of an element differed by 0.01 e in the median, and by about 0.3 e at most, in perchlorates, where our DFT code's match a calculation with all the electrons."}, "notes": ["A Bader charge is not an oxidation state: in a salt it's usually smaller, and in an alloy it also counts how the atoms share the space.", "Our own script averages the atoms' charges, and gives any maximum of the density on a bond between two like atoms of a non-metal or metalloid to those atoms.", "Electrons between the atoms, as in an electride, count as an atom's unless the density has a maximum there.", "The values leave out spin–orbit coupling."], "structure": {"cell": {"a": 3.265, "c": 13.349}, "sites": [["Ti", "2g", 0, 0, 0.3363], ["Ti", "2h", "1/3", "2/3", 0.1772], ["C", "2i", "2/3", "1/3", 0.2549], ["Bi", "1a", 0, 0, 0], ["Sb", "1d", "1/3", "2/3", 0.5]], "relaxed_in": "r²SCAN", "starting_structure": "a calculated one from the Open Quantum Materials Database"}, "values": {"mean_charges_e": {"Ti": 1.5, "C": -2.13, "Bi": -0.79, "Sb": -0.93}, "mean_basin_volumes_Å3": {"Ti": 9.9, "C": 14.6, "Bi": 28.1, "Sb": 26.4}}, "ground_state": {"method": "r²SCAN", "program": "our DFT code", "energy_above_hull_meV_per_atom": 47, "magnetic_order": "none"}, "run_times": {"this_property": ["Our DFT code, r²SCAN single point with Bader charges (8 atoms, 900 k-points): 30 s on 4 vCPUs (AMD EPYC)."]}}